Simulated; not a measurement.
{"what": "The passage of one Br atom through graphene with a six-atom hole (one ring).", "series": ["Non-metal atoms through graphene with a six-atom hole (one ring) (the atom changes)", "Br atoms through openings in graphene (the opening changes)", "Br atoms through sheets with a six-atom hole (one ring) (the sheet changes)"], "method": "Plane-wave PAW DFT in VASP 6.6.1, with Gaussian smearing of 0.05 eV, and a correction of the energy for the cell's dipole. Structures, and every value that names no other method, are from r²SCAN+rVV10 on a shifted 2×2 k-mesh, at its own lattice constant. Structures, paths and vibrations are on quicker settings (450 eV, coarser grids and softer datasets), and the values under energies are single points at 500 eV. At each minimum and top the next lower total moment was tried too. So was the next higher, if the free guest and the empty sheet have that much, if moments were opposed, or if the gap for turning a spin was under 1.2 eV. Where a low-lying state had two or more unpaired electrons on separate atoms, one start with those opposed was tried as well. The values of HSE06+D3(BJ), rev-vdW-DF2, RPBE+D3(0) are single points at those structures, from r²SCAN+rVV10's lowest spin state and any of another total within 0.4 eV, and not their own minima or saddles. D3 is added by the library dftd3, with no three-body term. Each value under energies includes the change that r²SCAN+rVV10 gave on a shifted 4×4 k-mesh. The periodic cell is neutral, with one guest, and the sheet free-standing, with no substrate or field. Spin is collinear, with no spin–orbit coupling. Energies are static, with no zero-point or thermal terms, except where they say so.", "search": "The learned potential PET-MAD-S 1.6 proposed the structures: it dropped the atom on up to ten spots of each face (or of one, where they're alike) and put it at 16 random places in the sheet, all within 3.4 Å of the defect's middle. The minima and tops given here were then relaxed in r²SCAN+rVV10, with every atom free and the cell fixed, by our own optimiser. A hop's images were roughly relaxed across it, each with a spring to its proposed place, and its saddle was then converged with no spring. A saddle's order was tested only in the guest's own vibrations. The atom was also dropped into the widest channel in r²SCAN+rVV10 itself, and straight over the potential's best landing if that lay within the sheet and no other drop had reached it. The path is the lowest over all those hops, which may be joined through copies by symmetry. Hops that looked far lower than the highest weren't climbed. No path was tried on which the atom stays behind in place of one of the sheet's, or carries one away, so a lower route may exist.", "lab_check": "This kind missed its only measured barrier: r²SCAN+rVV10 gives 4.2 eV for H through flat graphene, four times the 1.0 eV that one lab infers for it (Sun et al., arXiv:1912.09220), perhaps of another process. H's binding to graphene is within 3% of a value inferred from its lifetime on graphite, and Si's bond in graphene's vacancy within 4% of its imaged length. Six of seven observed sites or moments are right. The exception is H on h-BN, which is seen on B in a thin film, and here rests unbonded. Nothing is checked for the chalcogenides, or for a barrier at a defect.", "known_errors": "The search can miss a lower path or minimum. Two random cases that were searched again, harder and from another seed, gave the same within 1 meV, which is too few to say how often. The cell's size is still untested for atoms. The other functionals are at the main one's lattice constant, so part of their spread is strain. In graphene and h-BN, RPBE gains about 0.8 eV for each Å by which the sheet's bonds lengthen in all, which can be most of a low barrier, and rev-vdW-DF2 a third of that. ", "definitions": "A minimum counts if the guest has pulled none of the sheet's atoms from its place and lies within 4.2 Å of the defect's axis, or else only where no other was found. A landing is the lowest such one that an atom dropped from that side relaxed into, which can lie within the sheet, or any lower one on the paths at over 0.5 Å from the middle on that side, if the way from there has the same top. A barrier is the path's top over that landing, so it leaves out the energy to get away again afterwards. The binding energy is the free atom's and the empty sheet's, less that of the deepest minimum that counts, which needn't lie on the path. A height is over the sheet's middle plane, as that lies about the atom. ", "doubts": ["Some of these results are doubtful; see the notes after them."], "empty_sheet": {"cell": "C66", "lattice_constant_A": 2.456, "faces_are_alike": true, "widest_straight_channel_radius_to_the_nuclei_A": 2.92, "buckling_A": 0.0, "cell_moment_muB": 0, "largest_opposed_moments_in_the_atoms'_spheres_muB": {"r²SCAN+rVV10": [0.58, -0.58], "HSE06+D3(BJ)": [0.58, -0.58], "rev-vdW-DF2": [0.51, -0.51], "RPBE+D3(0)": [0.52, -0.52]}, "about": "It was relaxed from the lowest form that an earlier search, in our DFT code, had found from starts near the plain cut. One whose atoms have hopped to other sites could be lower.", "largest_move_as_the_opening_relaxed_A": 0.09}, "free_atom_moment_muB": {"r²SCAN+rVV10": 1.0, "HSE06+D3(BJ)": 1.0, "rev-vdW-DF2": 1.0, "RPBE+D3(0)": 1.0}, "outcome": "From above the atom relaxes as far as it does from below, so no barrier was found on the way in. What holds it back is the depth of its minimum. Another drop stopped further out, at a height of 0.8 Å and 0.7 eV higher in r²SCAN+rVV10, and the hop in from there wasn't climbed. In r²SCAN+rVV10 the opening holds the atom 3.3 eV more tightly than the perfect sheet's face does, so getting away costs more than passing.", "energies": {"barrier_from_above_eV": {"r²SCAN+rVV10": 0.0}, "binding_energy_eV": {"r²SCAN+rVV10": 4.05, "HSE06+D3(BJ)": 4.08, "rev-vdW-DF2": 4.77, "RPBE+D3(0)": 4.36}, "deepest_minimum_over_half_a_molecule_of_Br₂_eV": {"r²SCAN+rVV10": -2.89, "HSE06+D3(BJ)": -2.93, "rev-vdW-DF2": -3.53, "RPBE+D3(0)": -3.25}, "deepest_minimum_over_an_adatom_on_the_perfect_sheet_eV": {"r²SCAN+rVV10": -3.3, "HSE06+D3(BJ)": -3.5, "rev-vdW-DF2": -3.91, "RPBE+D3(0)": -3.56}}, "agreement": {"binding_energy": "The 4 functionals span 0.72 eV (18% of r²SCAN+rVV10's value), and agree on the sign."}, "landing_from_above": {"height_A": 0.0, "nearest_neighbours_A": {"C": [1.91]}, "moment_in_the_guest's_paw_sphere_muB": 0.01, "guest_bader_charge_e": 0.29, "largest_move_of_a_sheet_atom_A": 0.12, "cell_moment_muB": {"r²SCAN+rVV10": 1.0, "HSE06+D3(BJ)": 1.0, "rev-vdW-DF2": 1.0, "RPBE+D3(0)": 1.0}, "largest_opposed_moments_in_the_atoms'_spheres_muB": {"r²SCAN+rVV10": [0.56, -0.56], "HSE06+D3(BJ)": [0.56, -0.56], "rev-vdW-DF2": [0.51, -0.49], "RPBE+D3(0)": [0.51, -0.5]}}, "held_in_the_widest_channel": {"about": "In r²SCAN+rVV10 on the quicker settings, with the atom held at the height at which that is narrowest, and all else roughly relaxed on a spring. It needn't be a minimum or a saddle.", "over_the_free_atom_eV": -2.14}, "structures": {"about": "Cartesian positions in Å, from r²SCAN+rVV10, of the guest and then of 24 of the sheet's atoms about its way.", "cell": [[14.737, 0.0, 0.0], [-7.368, 12.762, 0.0], [0.0, 0.0, 14.0]], "empty": ["C -1.22 3.55 0.00", "C 0.00 2.92 0.00", "C 2.46 -2.83 0.00", "C 3.69 -3.55 0.00", "C 2.53 -1.46 0.00", "C 2.53 1.46 0.00", "C 3.68 0.71 0.00", "C 1.22 3.55 0.00", "C 2.46 2.83 0.00", "C 3.68 -0.71 0.00", "C 4.92 -1.42 0.00", "C 4.92 1.42 0.00", "C 3.69 3.55 0.00", "C -3.68 0.71 0.00", "C -1.23 -4.97 0.00", "C -2.46 -2.83 0.00", "C -1.22 -3.55 0.00", "C -3.68 -0.71 0.00", "C -2.53 -1.46 0.00", "C -2.53 1.46 0.00", "C -2.46 2.83 0.00", "C 1.23 -4.97 0.00", "C 0.00 -2.92 0.00", "C 1.22 -3.55 0.00"], "landing_from_above": ["Br 0.87 -0.51 -0.01", "C -1.23 3.55 0.00", "C -0.01 2.92 0.00", "C 2.48 -2.84 0.00", "C 3.70 -3.55 0.00", "C 2.52 -1.46 0.00", "C 2.46 1.37 0.00", "C 3.68 0.71 0.00", "C 1.22 3.52 0.00", "C 2.44 2.77 0.00", "C 3.70 -0.72 0.00", "C 4.92 -1.43 0.00", "C 4.91 1.41 0.00", "C 3.67 3.52 0.00", "C -3.69 0.72 0.00", "C -1.21 -4.94 0.00", "C -2.44 -2.82 0.00", "C -1.18 -3.50 0.00", "C -3.69 -0.71 0.00", "C -2.54 -1.45 0.00", "C -2.54 1.47 0.00", "C -2.47 2.84 0.00", "C 1.23 -4.96 0.00", "C 0.05 -2.82 0.00", "C 1.23 -3.54 0.00"]}, "notes_on_the_results": {"doubts": ["1 of the proposed minima didn't relax in DFT, and could be lower."]}, "run_times": ["r²SCAN+rVV10 relaxations of the perfect sheet's unit in VASP, at eight lattice constants (2 atoms): 292 s on 8 vCPUs (AMD EPYC).", "r²SCAN+rVV10 relaxation in VASP, with any trials of other spin states, 8 runs (66 to 67 atoms): 2,184 to 22,815 s each on 16 vCPUs (AMD EPYC).", "a search for resting places and paths, by the learned potential PET-MAD-S 1.6 (67 atoms): 120 s on 8 vCPUs (AMD EPYC).", "r²SCAN+rVV10 relaxation of one image across its path, in VASP (67 atoms): 2,567 s on 16 vCPUs (AMD EPYC).", "single points in VASP, with any trials of other spin states, by r²SCAN+rVV10, rev-vdW-DF2, RPBE+D3(0), 2 runs (66 to 67 atoms): 6,444 to 9,949 s each on 16 vCPUs (AMD EPYC).", "single points in VASP, with any trials of other spin states, by r²SCAN+rVV10, HSE06+D3(BJ), 2 runs (66 to 67 atoms): 2,584 to 4,900 s each on 32 vCPUs (AMD EPYC).", "single points in VASP, with any trials of other spin states, by r²SCAN+rVV10, rev-vdW-DF2, RPBE+D3(0), 2 runs (1 to 2 atoms): 169 to 364 s each on 8 vCPUs (AMD EPYC).", "single points in VASP, with any trials of other spin states, by r²SCAN+rVV10, HSE06+D3(BJ), 2 runs (1 to 2 atoms): 125 to 276 s each on 8 vCPUs (AMD EPYC).", "single points in VASP, with any trials of other spin states, by r²SCAN+rVV10 (1 atoms): 458 s on 8 vCPUs (AMD EPYC).", "r²SCAN+rVV10 relaxation in VASP, with any trials of other spin states (2 atoms): 178 s on 8 vCPUs (AMD EPYC)."]}